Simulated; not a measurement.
{"formula": "SrNb2O6", "space_group": "P6_3/mcm", "property": "large polarons", "method": {"name": "r²SCAN, by Fröhlich's model and Feynman's solution of it, from the band masses, the Born charges and the vibrations at Γ", "program": "dft", "known_error": "In our tests on six simple semiconductors and halides, the electrons' coupling lay within 20% of the value that follows from measurements in five (listed by Devreese, arXiv:cond-mat/0004497) and was half of it in CuCl (whose measured phonon we took from memory), and holes, edges of d or f bands and compounds of Pb, Bi or Po weren't tested."}, "notes": ["Masses are in electron masses, at the polar phonons' energy from each band edge, and α is the Fröhlich coupling. The model leaves out short-range forces, which can trap a carrier whatever its α.", "Here k is in the reciprocal vectors of the cell that is given.", "The remaining notes are on the crystal's structure and ground state.", "In a wide-gap oxide of Ti, V, Nb, Ta, Mo or W, the gap in r²SCAN is typically 0 to 15% below the measured edge of absorption, by our tests."], "caution": "Some of these results are doubtful; see the notes after them.", "values": {"electron_frohlich_coupling": null, "electron_polaron_binding_meV": null, "electron_polaron_mass_m_e": null, "hole_frohlich_coupling": null, "hole_polaron_binding_meV": null, "hole_polaron_mass_m_e": null, "mean_longitudinal_polar_phonon_meV": null}, "structure": {"cell": {"a": 5.301, "c": 10.715}, "sites": [["Sr", "2a", 0, 0, 0.25], ["Nb", "4d", "1/3", "2/3", 0], ["O", "12k", 0.3802, 0, 0.1023]], "relaxed_in": "r²SCAN", "starting_structure": "a calculated one from the Open Quantum Materials Database"}, "ground_state": {"method": "r²SCAN", "program": "dft", "energy_above_hull_meV_per_atom": 39, "magnetic_order": "none"}, "notes_on_the_results": {"notes": ["A vibration at Γ is imaginary, at 103i cm⁻¹, so the crystal would distort. That vibration's kinetic energy is 100% Nb.", "ε∞ is 4.10. What follows is for the undistorted crystal, and leaves out any vibration that stays imaginary with the long wave's own field. By the others, 1/ε∞ − 1/ε₀, as a mean over directions, is 0.197. The longitudinal polar modes that screen most lie between 43 and 91 meV. Of all this, only ε∞ counts as a value.", "Electrons, at M: the conductivity mass is 2.1, and α uses ⟨√m⟩² = 2.1. Summed over the polar modes, α is 3.90, and with a mean phonon of 75 meV the length √(ħ/2mω) is 5.0 Å. The polaron is bound by 308 meV, and its mass is 5.1. So heavy a carrier, with so short a length, may really be a small polaron, which this model doesn't describe. Another valley at a point near k = (0.3, 0.3, 0), 0.08 eV further from the gap, is left out. None of these numbers for the electrons counts as a value, since the crystal would distort.", "Holes, at Γ: the conductivity mass is 1.7, and α uses ⟨√m⟩² = 2.1. Summed over the polar modes, α is 3.83, and with a mean phonon of 76 meV the length √(ħ/2mω) is 4.9 Å. The polaron is bound by 309 meV, and its mass is 4.8. With the band's anisotropy, the coupling is taken to add to the polaron's mass as α = 4.29 would in a round band. By direction and band, the masses run from about 1.1 to 3.9 or more, so one mass stands for them only roughly. So heavy a carrier, with so short a length, may really be a small polaron, which this model doesn't describe. None of these numbers for the holes counts as a value, since the crystal would distort, and since in r²SCAN another valley at a point near k = (0.42, 0, 0), or a flat stretch of the band, lies within 0.05 eV of their edge, and the model leaves that out.", "The remaining notes are on the crystal's structure and ground state.", "The crystal lies 39 meV per atom above another structure of this formula, a measured one (COD 1530911) in space group P2_1/c."]}, "run_times": {"this_property": ["r²SCAN DFPT Γ-point phonons, permittivity and Born charges with their ground state (18 atoms, 75 k-points, further k-points of its own for the field's response): 48 s on 16 vCPUs (Intel Xeon).", "r²SCAN single point with band energies, 2 runs (18 atoms, 75 k-points): 8 s (bands at 49 k-points) and 9 s (bands at 42 k-points) on 16 vCPUs (Intel Xeon).", "r²SCAN single point with band energies, 5 runs (18 atoms, 75 k-points): from 10 s (bands at 3 k-points) to 14 s (bands at 17 k-points) on 4 vCPUs (Intel Xeon), summing to 62 s.", "Together these used 21 vCPU-minutes."]}}